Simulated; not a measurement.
{"series": "WO2Cl2* + Si* → WO2Cl* + SiCl* on tetragonal WSi₂(112)", "what_changes": "the layer that covers the face", "about": "These values are gathered from the members' own records, and the series may have further members that aren't given here. A pair of members is compared in the methods that have both. The methods disagree on it if two put it in opposite orders, each by more than any stated margin, and it's otherwise too close to tell if one is within that margin. Signs are counted likewise. A percentage is null where the mean size is within the margin. Agreement between methods doesn't show that they're right.", "quantities": [{"quantity": "the top above the reactants, in eV", "methods_and_checks": ["Plane-wave PAW DFT. rev-vdW-DF2 made the structures and vibrations, from starts that learned potentials proposed, and r²SCAN+rVV10, optB88-vdW and RPBE are single points on those structures. optB88-vdW is close kin to rev-vdW-DF2, so their agreement shows little. RPBE has no dispersion, so it binds large fragments too weakly, to the slab and to each other. A star marks what is adsorbed. Energies are electronic, with no zero-point energy unless they say so. PET-MAD ran with D3 dispersion. A covered cell keeps its whole layer, and no barrier to getting through that is counted. Against 15 barriers of small molecules on Ru, Rh, Ir and NiAl, derived from measurements (three are those of functionals that match molecular beams, one of them RPBE), the mean absolute error was 0.41 eV (46% of the mean size) in rev-vdW-DF2, 0.50 (55%) in r²SCAN+rVV10, 0.35 (39%) in optB88-vdW and 0.16 (18%) in RPBE. On average rev-vdW-DF2 put the 7 from the gas 0.56 eV (77%) too low, the 5 splittings on the surface 0.29 eV (31%) too low and the 3 recombinations 0.28 eV (22%) too high. In rev-vdW-DF2, 29 differences between them of over 0.2 eV (0.87 on average) were 58% off, and 86% had the right sign. So rev-vdW-DF2 missed our pass mark (0.2 eV and 25%, with differences under 50% off and 85% right in sign). RPBE met it. Trends between faces are barely tested. No measured case had a halogen, a precursor or a large ligand, or was on Mo or a silicide. That check is of clean faces. Among spectators only two values were checked, water's binding among O on Ru and CO's barrier to burning among O on Rh (with 0.44 of a layer, against the measured 0.5), and the mean absolute error was 0.18 eV (20% of the mean size) in rev-vdW-DF2, 0.33 (37%) in r²SCAN+rVV10, 0.18 (21%) in optB88-vdW and 0.27 (30%) in RPBE. These are too few for a pass."], "members": [{"member": "none", "rev-vdW-DF2": 0.75, "RPBE": 0.7}, {"member": "O*, 16 in the cell, or 12.9 a nm²", "note": "On the lowest proposed path DFT couldn't converge this step's saddle, so the barrier is only an estimate, which may be too high or too low. Its own record lists doubts. ", "rev-vdW-DF2": 3.56, "r²SCAN+rVV10": 3.07, "optB88-vdW": 4.01, "RPBE": 3.82}, {"member": "Si*, 18 in the cell, or 14.5 a nm²", "note": "On the lowest proposed path DFT couldn't converge this step's saddle, so the barrier is only an estimate, which may be too high or too low. Its own record lists doubts.", "r²SCAN+rVV10": 0.62, "optB88-vdW": 1.08, "RPBE": 1.3}]}]}